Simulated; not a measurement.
{"formula": "Ag5Zn2", "space_group": "C2/c", "property": "electric field gradients and quadrupole couplings", "method": {"name": "r²SCAN", "program": "dft", "known_error": "In our tests on 74 crystals, 83 quadrupole couplings of various elements lay typically 10% from the measured ones, and within 25% four times in five, though small ones can be far off."}, "notes": ["The gradients are for atoms at rest. Vzz is the tensor's principal value of largest size. A coupling is the size of eQVzz/h, for the isotope's tabulated quadrupole moment Q (Stone, IAEA, INDC(NDS)-0833, 2021). A site's number counts its element's sites in the structure's order."], "caution": "Some of these results are doubtful; see the notes after them.", "structure": {"cell": {"a": 12.714, "b": 4.857, "c": 7.422, "beta": 93.94}, "sites": [["Ag", "4e", 0, 0.1898, 0.25], ["Ag", "8f", 0.1348, 0.1776, 0.9618], ["Ag", "8f", 0.2164, 0.332, 0.3219], ["Zn", "8f", 0.074, 0.3234, 0.6068]], "relaxed_in": "r²SCAN", "starting_structure": "a calculated one from the Alexandria database"}, "values": {"sites": {"Ag1": {"Vzz_1e21_V_per_m2": -2.34, "asymmetry": 0.82}, "Ag2": {"Vzz_1e21_V_per_m2": -1.29, "asymmetry": 0.77}, "Ag3": {"Vzz_1e21_V_per_m2": null}, "Zn": {"Vzz_1e21_V_per_m2": 0.73, "asymmetry": 0.75, "Vzz_axis": "along its bonds to Ag and Zn", "isotope": "67Zn", "quadrupole_coupling_size_MHz": 2.14, "highest_NQR_line_MHz": 0.591}}}, "ground_state": {"method": "r²SCAN", "program": "dft", "energy_above_hull_meV_per_atom": 18, "magnetic_order": "none"}, "notes_on_the_results": {"notes": ["In 10²¹ V/m², Vzz comes out as −0.65 (asymmetry 0.84) at Ag3. That isn't given as a value, since it changes much with the k-points.", "At Zn, a coarser mesh of k-points changes the gradient by 15%.", "At Ag1 and Ag2, a coarser mesh of k-points may change the gradient by up to a quarter, or by 0.04 × 10²¹ V/m² where it is small.", "Where the asymmetry is near 1, Vzz's sign and axis say little."]}, "run_times": {"this_property": ["r²SCAN single point with electric field gradients, 2 runs (14 atoms): 18 s (400 k-points) and 42 s (900 k-points) on 16 vCPUs."]}}